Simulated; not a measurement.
{"material": "P6₃/mmc PdTe(10-10) on I4/mmm In(101)", "family": "joints between two conductors", "design": {"substrate": "In", "film": "PdTe", "fit": 1}, "method": "One abrupt interface between two stoichiometric slabs in vacuum, at 0 K, with the film strained to the substrate. Indices are on the axes of each space group's standard setting. Each crystal was relaxed beforehand in r²SCAN+rVV10 in VASP. The learned potential PET-MAD ranked its faces and endings, and with D3 chose the arrangement, and but for magnetic metals and some other magnets set the film's thinning and inner displacements and each slab's far face, which DFT holds as they are. r²SCAN+rVV10 in our DFT code (PAW, 480 eV, dipole correction) relaxed up to 6 Å on each side of the interface, and the same atoms of each slab alone, for up to three pairs of endings. The values are those of the pair with the highest work of separation less the cost of its two cuts, which is the potential's less what the bare slabs gain in DFT.", "check_against_measurements": {"summary": "The works were compared with published values for 30 pairs. The 6 pairs of solid elements, whose values rest on estimated surface energies, were 0.27 J/m² off (root mean square), but the 24 of a metal on a carbide, nitride or boride, mostly measured as liquid drops and then raised by 28% (the median by which the solid metals' calculated surface energies exceed their liquids' measured surface tensions), were 1.3 J/m² too high on average, and their differences hardly beat predicting none (1.15 against 1.26 J/m²). The work functions of 41 faces, nearly all of elements, were 0.31 eV off, and 0.11 eV too low on average. Works between other compounds, and the distance, are unchecked. About a fifth of the library was added after this comparison: most of its magnets, ordered alloys and semimetals, every crystal of over 24 atoms, and those with Pr, Nd or a noble gas.", "properties": {"work of separation": {"bar": "missed, with an error in a change of 1.18 J/m², against a bar of 0.45 and 1.44 for predicting no change", "least_change_taken_as_resolved": "1.45 J/m²"}, "contact potential": {"bar": "missed, with an error in a change of 0.41 eV, against a bar of 0.30 and 0.82 for predicting no change", "least_change_taken_as_resolved": "0.45 eV"}}}, "warnings": ["Nothing tests how far the two crystals would react in time, or whether this interface could be grown. Other faces, endings or oxygen contents can give very different values."], "caution": "Some of these results are doubtful; see the notes after them.", "substrate": {"formula": "In", "space_group": "I4/mmm", "face": "(101)", "cells_in_the_ending": 1, "outer_planes_before_relaxing": "In, In at 2.7 Å", "bare_work_function_eV": 3.98}, "film": {"formula": "PdTe", "space_group": "P6_3/mmc", "face": "(10-10)", "cells_in_the_ending": 1, "outer_planes_before_relaxing": "Te, Pd₂ at 1.2 Å, Te at 2.4 Å", "on_the_relaxed_bare_face": "each element's outermost atom lies at a depth of 0.0 Å for Te and 1.2 Å for Pd", "note": "The lattice lengths are the unstrained crystal's, and the bare levels the strained film's.", "bare_work_function_eV": 4.96}, "fit": "4 cells of PdTe(10-10) on 10 of In(101), with [0001] along [1-3-1], in 95.3 Å² and 114 atoms; the film is strained by +0.6% and −0.5% in the plane and +0.0% along its normal", "values": {"work_of_separation_J_per_m2": 1.14, "shortest_distance_across_A": 2.72, "contact_potential_eV": 0.99}, "standard_errors": {}, "definitions": {"work_of_separation_J_per_m2": "The energy to part the interface into two relaxed slabs, with the film still strained.", "shortest_distance_across_A": "The shortest distance between an atom of the substrate and one of the film.", "contact_potential_eV": "The film's work function less the substrate's, on the bare faces that join."}, "search": ["the learned potential PET-MAD, with D3's dispersion, relaxed 32 placings, and has a work of separation of 1.11 J/m² for this one", "PdTe ends, before relaxing and in one cell of its face, in Te, Pd₂ at 1.2 Å, Te at 2.4 Å"], "other_endings": [], "bonding": "shortest distance across 2.72 Å (Pd–In, the film's atom first); contacts within 1.17 times their covalent radii and 0.7 Å of both atoms' shortest: Pd–In 8.4 per nm² at 2.72–2.81 Å, Te–In 4.2 per nm² at 3.06–3.23 Å", "structure": {"cell_A": [[4.96, 2.882, 0.0], [-8.267, 14.409, 0.0], [0.0, 0.0, 40.32]], "symbols": "In In In In In In In In In In In In In In In In In In In In In In In In In In In In In In In In In In In In In In In In In In In In In In In In In In Te Pd Pd Te Te Pd Pd Te Te Pd Pd Te Te Pd Pd Te Te Pd Pd Te Te Pd Pd Te Te Pd Pd Te Te Pd Pd Te Te Pd Pd Te Te Pd Pd Te Te Pd Pd Te Te Pd Pd Te Te Pd Pd Te Te Pd Pd Te Te Pd Pd Te Te Pd Pd Te", "substrate_atoms": 50, "positions_from_the_learned_potential_A": [[-4.96, 12.58, 7.05], [-3.31, 11.59, 9.76], [-3.31, 13.5, 12.39], [-4.84, 12.63, 14.96], [-1.78, 14.58, 17.25], [-3.31, 15.46, 7.05], [-6.61, 11.59, 9.76], [-6.61, 13.5, 12.39], [-3.45, 15.71, 14.97], [-5.08, 14.66, 17.56], [-3.31, 9.7, 7.05], [-1.65, 8.71, 9.76], [-1.65, 10.61, 12.39], [-3.17, 9.64, 14.95], [-5.36, 9.71, 19.02], [-1.65, 12.58, 7.05], [-4.96, 8.71, 9.76], [-4.96, 10.61, 12.39], [-1.47, 12.47, 14.97], [-3.22, 11.49, 17.54], [-1.65, 6.81, 7.05], [0.0, 5.83, 9.76], [-0.0, 7.73, 12.39], [-2.9, 6.22, 14.97], [-3.2, 6.02, 18.96], [-0.0, 9.7, 7.05], [-3.31, 5.83, 9.76], [-3.31, 7.73, 12.39], [0.17, 10.62, 16.89], [-1.61, 8.21, 17.33], [-0.0, 3.93, 7.05], [1.65, 2.95, 9.76], [1.65, 4.85, 12.39], [-0.27, 3.8, 14.88], [-0.96, 2.01, 18.99], [1.65, 6.81, 7.05], [-1.65, 2.95, 9.76], [-1.65, 4.85, 12.39], [0.14, 6.75, 15.33], [2.58, 6.73, 17.13], [1.65, 1.05, 7.05], [-4.96, 14.47, 9.76], [3.31, 1.97, 12.39], [1.43, 1.15, 15.2], [-7.77, 13.84, 19.01], [3.31, 3.93, 7.05], [0.0, 0.06, 9.76], [-0.0, 1.97, 12.39], [3.06, 4.0, 15.13], [1.1, 3.95, 17.64], [-7.47, 13.41, 33.27], [3.51, 2.97, 32.06], [0.99, 1.52, 32.06], [1.21, 4.05, 31.04], [-0.23, 0.81, 29.67], [-3.75, 15.58, 28.53], [-6.21, 14.15, 28.54], [2.26, 2.25, 27.34], [-7.46, 13.42, 26.13], [3.49, 2.98, 24.95], [1.01, 1.54, 24.93], [1.21, 4.07, 23.77], [-0.24, 0.82, 22.53], [-3.73, 15.58, 21.36], [-6.25, 14.12, 21.35], [2.26, 2.22, 20.13], [-1.26, 2.61, 33.27], [1.44, 6.58, 32.06], [-1.08, 5.12, 32.06], [-0.85, 7.65, 31.04], [-2.3, 4.41, 29.67], [2.45, 4.77, 28.53], [-0.01, 3.34, 28.54], [0.19, 5.86, 27.34], [-1.26, 2.61, 26.13], [1.44, 6.58, 24.92], [-1.06, 5.14, 24.91], [-0.83, 7.65, 23.75], [-2.29, 4.39, 22.48], [2.45, 4.77, 21.3], [-0.04, 3.31, 21.3], [0.17, 5.81, 20.02], [-3.33, 6.21, 33.27], [-0.62, 10.18, 32.06], [-3.15, 8.72, 32.06], [-2.92, 11.25, 31.04], [-4.36, 8.01, 29.67], [0.38, 8.37, 28.53], [-2.08, 6.94, 28.54], [-1.88, 9.46, 27.34], [-3.32, 6.22, 26.13], [-0.63, 10.18, 24.92], [-3.11, 8.73, 24.91], [-2.91, 11.25, 23.77], [-4.35, 7.98, 22.5], [0.4, 8.35, 21.26], [-2.08, 6.89, 21.31], [-1.88, 9.42, 20.12], [-5.4, 9.81, 33.27], [-2.69, 13.78, 32.06], [-5.22, 12.32, 32.06], [-4.99, 14.86, 31.04], [-6.43, 11.62, 29.67], [-1.68, 11.97, 28.53], [-4.15, 10.54, 28.54], [-3.94, 13.06, 27.34], [-5.39, 9.82, 26.13], [-2.7, 13.78, 24.93], [-5.19, 12.33, 24.92], [-4.98, 14.86, 23.8], [-6.42, 11.61, 22.51], [-1.67, 11.96, 21.33], [-4.16, 10.51, 21.32], [-3.96, 13.08, 20.16]], "relaxed_positions_A": [[-4.96, 12.58, 7.05], [-3.31, 11.59, 9.76], [-3.31, 13.5, 12.39], [-4.82, 12.67, 15.0], [-1.76, 14.56, 17.27], [-3.31, 15.46, 7.05], [-6.61, 11.59, 9.76], [-6.61, 13.5, 12.39], [-3.5, 15.72, 15.03], [-5.06, 14.67, 17.66], [-3.31, 9.7, 7.05], [-1.65, 8.71, 9.76], [-1.65, 10.61, 12.39], [-3.16, 9.66, 14.97], [-5.36, 9.67, 19.1], [-1.65, 12.58, 7.05], [-4.96, 8.71, 9.76], [-4.96, 10.61, 12.39], [-1.47, 12.44, 14.99], [-3.22, 11.51, 17.59], [-1.65, 6.81, 7.05], [0.0, 5.83, 9.76], [0.0, 7.73, 12.39], [-2.87, 6.24, 14.99], [-3.17, 5.99, 19.05], [0.0, 9.7, 7.05], [-3.31, 5.83, 9.76], [-3.31, 7.73, 12.39], [0.19, 10.6, 16.89], [-1.63, 8.23, 17.36], [0.0, 3.93, 7.05], [1.65, 2.95, 9.76], [1.65, 4.85, 12.39], [-0.27, 3.81, 14.92], [-0.99, 2.05, 19.09], [1.65, 6.81, 7.05], [-1.65, 2.95, 9.76], [-1.65, 4.85, 12.39], [0.15, 6.79, 15.34], [2.6, 6.71, 17.14], [1.65, 1.05, 7.05], [-4.96, 14.47, 9.76], [3.31, 1.97, 12.39], [1.42, 1.13, 15.26], [-7.77, 13.83, 19.1], [3.31, 3.93, 7.05], [0.0, 0.06, 9.76], [0.0, 1.97, 12.39], [3.04, 3.98, 15.19], [1.06, 3.99, 17.7], [-7.47, 13.39, 33.35], [3.51, 2.95, 32.14], [0.98, 1.49, 32.14], [1.21, 4.02, 31.12], [-0.23, 0.78, 29.75], [-3.75, 15.55, 28.61], [-6.22, 14.12, 28.62], [2.25, 2.23, 27.42], [-7.46, 13.4, 26.21], [3.49, 2.96, 25.01], [1.01, 1.51, 25.01], [1.21, 4.04, 23.84], [-0.24, 0.81, 22.61], [-3.75, 15.57, 21.45], [-6.26, 14.11, 21.45], [2.25, 2.22, 20.2], [-1.27, 2.58, 33.35], [1.44, 6.55, 32.14], [-1.09, 5.09, 32.14], [-0.86, 7.63, 31.12], [-2.3, 4.39, 29.75], [2.45, 4.74, 28.61], [-0.02, 3.31, 28.62], [0.19, 5.83, 27.42], [-1.26, 2.59, 26.21], [1.43, 6.56, 24.98], [-1.06, 5.11, 24.98], [-0.84, 7.63, 23.82], [-2.31, 4.38, 22.55], [2.44, 4.75, 21.4], [-0.05, 3.3, 21.41], [0.16, 5.78, 20.1], [-3.34, 6.18, 33.35], [-0.63, 10.16, 32.14], [-3.15, 8.7, 32.14], [-2.92, 11.23, 31.12], [-4.37, 7.99, 29.75], [0.38, 8.35, 28.61], [-2.08, 6.92, 28.62], [-1.88, 9.44, 27.42], [-3.33, 6.19, 26.21], [-0.63, 10.15, 24.99], [-3.12, 8.7, 24.99], [-2.91, 11.22, 23.83], [-4.36, 7.96, 22.57], [0.4, 8.32, 21.35], [-2.09, 6.89, 21.4], [-1.87, 9.39, 20.18], [-5.4, 9.79, 33.35], [-2.69, 13.76, 32.14], [-5.22, 12.3, 32.14], [-4.99, 14.83, 31.12], [-6.44, 11.59, 29.75], [-1.69, 11.95, 28.61], [-4.15, 10.52, 28.62], [-3.95, 13.04, 27.42], [-5.39, 9.8, 26.21], [-2.71, 13.75, 24.99], [-5.19, 12.31, 24.98], [-4.98, 14.84, 23.86], [-6.43, 11.58, 22.58], [-1.68, 11.94, 21.42], [-4.16, 10.48, 21.41], [-3.98, 13.05, 20.23]], "largest_force_eV_per_A": 0.02}, "notes_on_the_results": {"warnings": ["The joined cell has rearranged, moving an atom of In in In by 3.1 Å, and another search could end elsewhere.", "The calculated cell of In differs in shape from its measured one by over 5%, so the fit and the strains may not be the real crystal's."]}, "run_times": ["structure search with the learned potential PET-MAD and D3 (114 atoms): 232 s on 16 vCPUs (AMD EPYC).", "r²SCAN+rVV10 relaxation of a slab in our DFT code, 3 runs (50 to 114 atoms): 90 to 611 s each on 16 vCPUs (AMD EPYC, Intel Xeon).", "r²SCAN+rVV10 single point of a slab in our DFT code, 3 runs (50 to 114 atoms): 37 to 517 s each on 16 vCPUs (AMD EPYC, Intel Xeon)."]}